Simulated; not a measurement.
{"formula": "CdTe", "space_group": "F-43m", "property": "relaxed structure and ground state", "method": {"name": "r²SCANh", "program": "dft", "in_general": "The crystal is relaxed with density functional theory in a plane-wave PAW code, using r²SCANh, a hybrid of r²SCAN with a tenth of exact exchange, with spin. DFT starts from a learned potential's guess (PET-MAD or PET-OMat) where that lies near the starting structure, and from the starting structure too where the guess goes far. A few collinear magnetic orders are tried wherever a moment survives, and the relaxation keeps the starting symmetry unless such an order lowers it. All this is at 0 K, for perfectly ordered crystals, without zero-point energy, spin–orbit coupling, a Hubbard U or long-range dispersion forces. Here r²SCAN relaxes each crystal first and searches its magnetic orders. r²SCANh then relaxes it again on a coarser k-mesh, and its energy is corrected to the usual mesh by the change that r²SCAN shows between the two. That leaves an error of about 2 meV per atom in an insulator, and up to 20 in a metal. Where both functionals give a crystal no moments and a gap of over 0.15 eV, and r²SCAN shows that the coarser mesh displaces its structure, that is corrected in the same way.", "caveats": ["Spin–orbit coupling, which is left out, may narrow this gap. In our tests on 257 tellurides, pooled over methods from PBE and r²SCAN to hybrids and G₀W₀, it took 0.2 eV off the gap in the median, and up to 0.6."]}, "structure": {"cell": {"a": 6.554}, "sites": [["Cd", "4a", 0, 0, 0], ["Te", "4c", 0.25, 0.25, 0.25]], "relaxed_in": "r²SCANh", "starting_structure": "a measured one from the Crystallography Open Database", "before_relaxation": {"space_group": "F-43m", "cell": {"a": 6.48}, "sites": [["Cd", "4a", 0, 0, 0], ["Te", "4c", 0.25, 0.25, 0.25]]}}, "values": {"volume_Å3_per_atom": 35.19, "density_g_per_cm3": 5.66, "formation_energy_eV_per_atom": -0.617, "band_gap_eV": 1.65, "least_direct_gap_eV": 1.65, "magnetic_order": "none"}, "measured": ["Measured at an unlisted temperature: a = 6.480 Å (Wyckoff, Crystal Structures, volume 1, 1963; COD 9008840). The relaxed volume is 3.5% larger."], "notes_on_the_results": {"notes": ["Relaxed CdTe: space group F-43m, 2 atoms in the primitive cell, 35.19 Å³ per atom, 5.66 g/cm³", "Neighbours: Cd has 4 Te at 2.84 Å [CdTe₄ tetrahedron]. Te has 4 Cd at 2.84 Å.", "Formation energy: −0.617 eV per atom, from hcp Cd (space group P6_3/mmc) and trigonal Te (space group P3_121).", "Magnetism: no moments.", "r²SCAN had relaxed the crystal to 35.25 Å³ per atom.", "Band gap (r²SCANh): 1.65 eV, direct, at Γ. Spin–orbit coupling, which is left out, may narrow this gap. In our tests on 257 tellurides, pooled over methods from PBE and r²SCAN to hybrids and G₀W₀, it took 0.2 eV off the gap in the median, and up to 0.6. On this structure r²SCAN's gap is 1.17 eV, and direct."]}, "run_times": {"this_calculation": ["r²SCAN single point, 3 runs (2 atoms): from 1 s (4×4×4 k-mesh) to 12 s (5×5×5 k-mesh, spin-polarised) on 4 vCPUs (Intel Xeon), summing to 15 s.", "r²SCAN relaxation, 2 runs (2 atoms, 4 steps): 7 s (5×5×5 k-mesh) and 8 s (8×8×8 k-mesh) on 4 vCPUs (Intel Xeon).", "r²SCANh relaxation (2 atoms, 4×4×4 k-mesh, 3 steps): 29 s on 16 vCPUs (Intel Xeon).", "r²SCAN single point with band energies, 2 runs (2 atoms, 5×5×5 k-mesh): 2 s (bands at 2 k-points) and 3 s (bands at 47 k-points) on 4 vCPUs (Intel Xeon).", "r²SCANh single point (2 atoms, 6×6×6 k-mesh): 11 s on 16 vCPUs (Intel Xeon).", "Together these used 13 vCPU-minutes."]}}